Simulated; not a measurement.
{"material": "amorphous Ge₃₉Sb₁₀Te₅₁", "family": "selector and phase-change alloys", "design": {"base": "Te", "second": "Ge", "second_percent": 39, "third": "Sb", "third_percent": 10, "fourth": null, "fourth_percent": 0}, "nominal_atomic_percent": {"Ge": 39.0, "Sb": 10.0, "Te": 51.0}, "method": "One cell of this glass, which learned potentials quenched from the melt and DFT then relaxed. One cell's values scatter about the glass's. The melts were cooled under a load, which was chosen to bring six trial glasses near their measured densities. So fast a quench leaves more disorder than a real glass has, and the composition may really crystallise or unmix. The cells were relaxed in r²SCAN+rVV10 at one k-point, without spin, first by VASP and then more tightly by our DFT code, which moved this cell's atoms by up to 0.10 Å. The density, the neighbours, the spectrum and HSE06's levels are our DFT code's, of the cells as it left them. The moduli, the formation energy and any dielectric constant are VASP's, of the cells as VASP had left them. A cell counts as relaxed if no force is over 0.15 eV/Å. A learned potential proposes how the ions follow a strain or a field, and directions in which it slides are pinned. That can leave one cell's modulus a fifth too high. The moduli are Voigt's averages, an upper bound. Neighbours are counted within 0.4 Å of the sum of their covalent radii but not across four-membered rings, and their means are over the atoms. The mean bond length averages each kind of bond's median. The formation energy is from the elements' crystals and molecules, whose runs had their own cutoff and k-meshes, with no correction. The electrons' responses are plain r²SCAN's. The spectrum is our DFT code's, of independent electrons on a 2×2×2 mesh, with the empty bands raised by HSE06's shift. Tauc's line is fitted where α is 100,000 to 400,000 per cm. The index is at 1550 nm, from that spectrum alone. The index leaves out the defects' absorption, below the Tauc gap or under 0.25 eV in r²SCAN. A nearly gapless cell's index can be a fifth from the others'. In plain r²SCAN this cell's gap is 0.26 eV at Γ, but 0.06 eV on the spectrum's mesh, so a gap at Γ overstates its band gap.", "check_against_measurements": {"summary": "Against measurements on chalcogenide films and glasses, this method's mean error, and its root-mean-square error in a change, were: density 3% low and 4% (32 cases, and 1 with no value); Young's modulus 14% low and 20% (32 cases); index 7% high and 11% (18 cases); dielectric constant κ 4% high and 24% (8 cases, and 2 with no value); Tauc gap 22% low and 29% (27 cases). Over amorphous materials of all sorts, they were 1% high and 2% for 50 bond lengths, and 1% high and 13% for 53 coordination numbers. Between like materials the Tauc gap did no better than predicting no change. There were too few cases to judge dielectric constant κ. No formation energy or thermal conductivity was compared. The check didn't have our DFT code's relaxation, spectra and levels, so the errors with those are untested.", "properties": {"density": {"bar": "met", "least_change_taken_as_resolved": "10%"}, "Young's modulus": {"bar": "missed, with an error in a change of 20%, against a bar of 13% and 44% for predicting no change", "least_change_taken_as_resolved": "22%"}, "refractive index": {"bar": "missed, with an error in a change of 11%, against a bar of 3.5% and 22% for predicting no change", "least_change_taken_as_resolved": "13%"}, "mean bond length": {"bar": "missed, with an error in a change of 2.7% among films, against a bar of 2% and 22% for predicting no change", "least_change_taken_as_resolved": "4%"}, "mean coordination number": {"bar": "missed, with an error in a change of 13% (15% among films), against a bar of 10% and 69% for predicting no change", "least_change_taken_as_resolved": "17%"}}, "failed": {"Tauc gap, between like materials": "an error in a change of 29%, against a bar of 9% and 24% for predicting no change"}}, "atoms_in_the_cell": {"Ge": 39, "Sb": 10, "Te": 51}, "density_g_per_cm3": 5.582, "youngs_modulus_gpa": null, "mean_coordination": 2.94, "mean_bond_length_angstrom": 2.745, "formation_energy_ev_per_atom": 0.051, "refractive_index": 4.678, "tauc_gap_ev": 0.387, "bulk_modulus_gpa": null, "shear_modulus_gpa": null, "hse06_gap_between_levels_at_gamma_ev": 0.356, "failures": ["It gave no response to a field. As VASP had left it, its gap in r²SCAN is under 0.25 eV, which is too narrow for a finite field."], "structure_from_the_learned_potential": {"cubic_cell_side_angstrom": 14.615, "positions_angstrom": {"Ge": [[14.521, 3.316, 7.411], [1.792, 4.804, 10.521], [3.25, 8.029, 10.357], [8.884, 2.965, 9.41], [12.055, 2.015, 3.066], [2.528, 9.866, 2.868], [7.934, 13.382, 0.281], [8.761, 3.534, 4.94], [8.999, 14.189, 6.675], [4.064, 6.164, 13.65], [13.309, 5.518, 5.126], [6.528, 14.026, 11.641], [3.73, 11.669, 7.346], [4.089, 12.175, 14.524], [12.994, 13.528, 7.898], [11.118, 1.001, 5.215], [3.854, 2.531, 7.99], [10.05, 6.896, 6.654], [0.374, 9.624, 9.07], [11.603, 8.847, 9.509], [3.691, 8.075, 6.412], [5.615, 1.271, 4.814], [10.635, 9.716, 0.209], [10.972, 12.308, 7.232], [9.256, 6.69, 0.467], [8.308, 10.987, 14.241], [5.984, 5.022, 2.284], [12.915, 8.594, 3.232], [8.421, 9.894, 8.716], [11.462, 5.52, 1.016], [3.069, 5.799, 7.248], [4.597, 11.578, 9.755], [12.289, 0.755, 9.43], [11.711, 10.465, 5.639], [4.882, 9.916, 13.207], [12.453, 12.568, 1.5], [5.261, 0.383, 8.299], [6.989, 6.828, 3.71], [0.869, 2.149, 5.326]], "Sb": [[11.888, 2.037, 13.569], [5.976, 10.893, 6.148], [2.225, 3.302, 0.745], [9.015, 14.556, 2.427], [1.64, 13.845, 2.304], [0.122, 10.284, 14.387], [8.803, 8.473, 2.464], [12.733, 3.381, 9.426], [8.022, 2.442, 13.325], [0.341, 2.642, 11.366]], "Te": [[1.952, 10.057, 6.256], [13.434, 8.584, 11.238], [0.622, 5.825, 8.223], [10.278, 3.13, 1.462], [6.566, 9.726, 1.158], [13.808, 4.147, 13.621], [1.479, 1.598, 8.685], [3.478, 3.781, 5.62], [11.143, 6.291, 3.632], [2.746, 10.49, 11.381], [0.34, 12.363, 9.116], [3.937, 14.052, 10.563], [10.465, 12.214, 3.125], [7.046, 11.183, 11.853], [6.803, 2.607, 2.696], [10.139, 3.786, 11.976], [10.583, 11.282, 9.691], [4.011, 12.183, 2.634], [4.767, 8.315, 4.011], [11.956, 11.775, 13.666], [7.386, 2.108, 6.837], [7.17, 13.637, 4.304], [3.57, 14.068, 6.31], [12.964, 8.721, 7.294], [13.114, 8.034, 0.53], [2.649, 8.909, 0.376], [7.545, 5.765, 6.066], [7.216, 12.531, 8.126], [13.596, 14.552, 5.534], [6.616, 2.433, 10.853], [5.624, 8.757, 8.06], [3.434, 1.424, 2.517], [9.239, 9.446, 6.047], [3.904, 3.415, 13.101], [6.984, 5.437, 14.508], [9.583, 7.179, 9.381], [9.629, 8.111, 12.95], [13.26, 0.054, 11.742], [14.495, 11.106, 2.546], [13.354, 0.436, 1.319], [4.322, 4.818, 9.426], [3.377, 5.448, 2.237], [9.392, 14.52, 13.049], [5.611, 14.476, 14.224], [14.179, 3.627, 3.345], [5.546, 7.485, 11.718], [11.144, 3.332, 6.506], [1.729, 13.425, 14.12], [0.502, 7.329, 4.112], [9.706, 0.382, 9.441], [1.667, 6.764, 12.242]]}}, "structure_relaxed_by_dft": {"cubic_cell_side_angstrom": 14.644, "positions_angstrom": {"Ge": [[14.626, 3.566, 7.373], [2.496, 4.225, 11.251], [3.248, 7.789, 10.41], [8.81, 2.915, 9.289], [12.148, 1.969, 2.987], [2.133, 9.902, 3.088], [7.944, 13.49, 0.386], [8.568, 3.399, 4.901], [9.229, 14.012, 6.855], [4.306, 6.299, 13.76], [13.365, 5.432, 5.187], [6.404, 13.967, 11.744], [3.723, 11.697, 7.388], [4.079, 11.962, 0.105], [13.123, 13.549, 7.839], [11.107, 0.77, 5.003], [3.777, 2.534, 8.018], [10.076, 6.87, 6.613], [0.401, 9.536, 9.089], [11.705, 8.655, 9.453], [3.816, 8.049, 6.386], [5.537, 1.005, 4.855], [10.682, 9.894, 0.196], [11.11, 12.262, 7.291], [9.399, 6.861, 0.483], [8.337, 11.107, 14.254], [6.055, 5.11, 2.25], [13.055, 8.491, 3.343], [8.49, 9.948, 8.909], [11.525, 5.567, 1.073], [3.112, 5.809, 7.29], [4.539, 11.493, 9.826], [12.406, 0.901, 9.198], [11.696, 10.469, 5.609], [4.935, 9.702, 13.112], [12.439, 12.794, 1.328], [5.151, 0.39, 8.4], [7.046, 6.923, 3.673], [0.895, 2.291, 5.295]], "Sb": [[11.666, 2.227, 13.639], [6.045, 10.959, 6.229], [2.24, 3.489, 0.838], [8.909, 0.114, 2.552], [1.53, 13.881, 2.323], [0.236, 10.355, 14.548], [8.865, 8.621, 2.507], [12.367, 3.569, 8.826], [7.843, 2.426, 13.218], [14.432, 3.341, 11.202]], "Te": [[2.017, 10.001, 6.244], [13.538, 8.352, 11.179], [0.77, 5.893, 8.379], [10.248, 3.172, 1.486], [6.621, 9.743, 1.147], [13.547, 4.403, 13.746], [1.353, 1.785, 8.805], [3.436, 3.79, 5.636], [11.205, 6.334, 3.689], [2.676, 10.307, 11.395], [0.364, 12.341, 9.106], [3.836, 13.981, 10.624], [10.521, 12.442, 3.058], [6.967, 11.177, 11.91], [6.69, 2.641, 2.755], [9.937, 3.855, 11.958], [10.776, 11.168, 9.729], [3.813, 12.105, 2.848], [4.891, 8.489, 4.031], [11.999, 11.896, 13.564], [7.241, 2.044, 6.825], [6.994, 13.486, 4.161], [3.47, 14.102, 6.34], [13.045, 8.686, 7.201], [13.042, 8.125, 0.621], [2.562, 8.914, 0.584], [7.579, 5.765, 5.981], [7.342, 12.492, 8.292], [13.673, 14.578, 5.44], [6.54, 2.287, 10.69], [5.698, 8.746, 8.057], [3.337, 1.476, 2.485], [9.244, 9.465, 6.207], [4.184, 3.476, 13.352], [7.205, 5.508, 14.56], [9.71, 6.948, 9.348], [9.742, 8.256, 12.953], [13.536, 0.667, 11.616], [14.301, 11.238, 2.628], [13.473, 0.58, 1.105], [4.613, 4.836, 9.259], [3.449, 5.603, 2.317], [9.345, 14.62, 13.069], [5.544, 14.387, 14.339], [14.178, 3.692, 3.278], [5.691, 7.366, 11.627], [11.1, 3.302, 6.149], [1.74, 13.294, 14.215], [0.648, 7.1, 4.048], [9.828, 0.359, 9.429], [1.84, 6.559, 12.416]]}}, "structure_as_vasp_had_left_it": {"cubic_cell_side_angstrom": 14.651, "positions_angstrom": {"Ge": [[14.63, 3.598, 7.365], [2.544, 4.142, 11.284], [3.261, 7.754, 10.401], [8.817, 2.932, 9.314], [12.153, 1.972, 2.972], [2.125, 9.86, 3.108], [7.965, 13.473, 0.389], [8.58, 3.419, 4.889], [9.213, 14.038, 6.831], [4.29, 6.295, 13.789], [13.339, 5.409, 5.203], [6.4, 13.977, 11.757], [3.711, 11.719, 7.391], [4.096, 11.928, 0.138], [13.128, 13.571, 7.83], [11.121, 0.764, 4.987], [3.786, 2.542, 8.004], [10.076, 6.888, 6.628], [0.408, 9.561, 9.106], [11.712, 8.68, 9.458], [3.824, 8.065, 6.389], [5.57, 0.963, 4.842], [10.731, 9.873, 0.22], [11.109, 12.282, 7.273], [9.399, 6.866, 0.493], [8.355, 11.081, 14.223], [6.042, 5.097, 2.261], [13.055, 8.498, 3.375], [8.49, 9.963, 8.917], [11.533, 5.586, 1.089], [3.123, 5.818, 7.279], [4.516, 11.506, 9.84], [12.416, 0.925, 9.193], [11.695, 10.472, 5.599], [4.946, 9.679, 13.102], [12.45, 12.796, 1.326], [5.16, 0.396, 8.405], [7.047, 6.915, 3.677], [0.897, 2.311, 5.284]], "Sb": [[11.669, 2.228, 13.636], [6.043, 10.984, 6.236], [2.22, 3.486, 0.861], [8.924, 0.131, 2.546], [1.516, 13.865, 2.334], [0.277, 10.392, 14.534], [8.855, 8.636, 2.509], [12.382, 3.602, 8.849], [7.834, 2.423, 13.242], [14.449, 3.359, 11.209]], "Te": [[2.009, 10.01, 6.246], [13.541, 8.392, 11.195], [0.775, 5.93, 8.357], [10.24, 3.163, 1.477], [6.609, 9.736, 1.113], [13.526, 4.427, 13.74], [1.353, 1.803, 8.785], [3.45, 3.799, 5.619], [11.183, 6.354, 3.709], [2.649, 10.28, 11.387], [0.365, 12.373, 9.107], [3.825, 14.002, 10.639], [10.544, 12.456, 3.075], [6.957, 11.175, 11.881], [6.693, 2.615, 2.734], [9.921, 3.863, 11.961], [10.783, 11.197, 9.725], [3.801, 12.099, 2.879], [4.907, 8.508, 4.035], [12.012, 11.895, 13.567], [7.25, 2.038, 6.81], [7.044, 13.446, 4.173], [3.467, 14.122, 6.332], [13.045, 8.689, 7.198], [13.035, 8.127, 0.644], [2.575, 8.907, 0.58], [7.572, 5.775, 6.0], [7.338, 12.522, 8.302], [13.699, 14.59, 5.426], [6.533, 2.273, 10.698], [5.69, 8.773, 8.081], [3.317, 1.463, 2.508], [9.232, 9.48, 6.202], [4.218, 3.461, 13.429], [7.206, 5.508, 14.579], [9.703, 6.981, 9.372], [9.752, 8.263, 12.968], [13.551, 0.681, 11.615], [14.313, 11.225, 2.622], [13.484, 0.581, 1.091], [4.626, 4.842, 9.248], [3.428, 5.615, 2.337], [9.344, 14.621, 13.063], [5.552, 14.376, 14.366], [14.173, 3.715, 3.26], [5.701, 7.345, 11.644], [11.115, 3.305, 6.148], [1.747, 13.268, 14.22], [0.65, 7.093, 4.046], [9.838, 0.374, 9.425], [1.846, 6.504, 12.394]]}}, "notes_on_the_results": {"why_null": "Values of youngs_modulus_gpa, bulk_modulus_gpa and shear_modulus_gpa that aren't known to be sound are left out."}, "run_times": ["melt and quench on a learned NEP in LAMMPS, and an anneal on PET-MAD-S 1.6, 6 runs (100 atoms): 654 to 858 s each on 4 vCPUs (Intel Xeon).", "r²SCAN+rVV10 relaxation in our DFT code, 6 runs (100 atoms): 60 to 149 s each on 8 vCPUs (AMD EPYC).", "r²SCAN optical spectrum and HSE06 levels in our DFT code, 6 runs (100 atoms): 109 to 173 s each on 16 vCPUs (AMD EPYC)."]}